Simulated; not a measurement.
{"formula": "Ag2PbAuBr8", "space_group": "P2/m", "property": "band gap", "method": {"name": "HSE06, without phonons or spin–orbit coupling", "program": "dft", "known_error": "In our tests HSE06 left no gap in two magnets that are measured to have one of about 1 eV or more."}, "notes": ["The calculation keeps the crystal's symmetry, so it could miss a gap that needs orbitals or charges to order, or atoms to pair.", "The remaining notes are on the crystal's structure and ground state.", "Without a U, r²SCAN+rVV10 can turn an insulating oxide or halide with moments into a metal.", "r²SCAN+rVV10 can give a metal moments that are too large, or that the real one lacks, and can choose the wrong order."], "caution": "The crystal's structure or ground state is in some doubt; see the notes after the results.", "values": {"band_gap_eV": 0.0, "sizes_of_the_largest_moments_within_atomic_spheres_μB": {"Br": 0.19, "Ag": 0.14}}, "structure": {"cell": {"a": 6.309, "b": 8.08, "c": 7.151, "beta": 89.95}, "sites": [["Ag", "2i", 0, 0.2596, 0], ["Pb", "1g", 0.5, 0, 0.5], ["Au", "1h", 0.5, 0.5, 0.5], ["Br", "2m", 0.2055, 0, 0.1622], ["Br", "2n", 0.2355, 0.5, 0.1415], ["Br", "4o", 0.2591, 0.2901, 0.6463]], "relaxed_in": "r²SCAN+rVV10", "starting_structure": "a calculated one from the Alexandria database"}, "ground_state": {"method": "r²SCAN+rVV10", "program": "dft", "energy_above_hull_meV_per_atom": 82, "band_gap_eV": 0.0, "band_gap_with_spin_orbit_eV": 0.0, "magnetic_order": "ferromagnetic", "kind_of_order_is_decided_in_this_method": false}, "notes_on_the_results": {"notes": ["It isn't counted as a half-metal in HSE06: the majority spin has a gap of 0.49 eV, but the Fermi level lies at or beyond its upper edge.", "The remaining notes are on the crystal's structure and ground state.", "The crystal's strongest bonds, judged by their lengths, formed layers before its relaxation, and now form a three-dimensional network.", "The magnetic order is undecided, since the lowest states are too close to rank with confidence."]}, "run_times": {"this_property": ["HSE06 single point with band energies (12 atoms, 54 k-points, bands at 12 k-points, spin-polarised): 25 s on 32 vCPUs (AMD EPYC).", "PBEsol+U single point (12 atoms, 8 k-points, spin-polarised): 19 s on 4 vCPUs (Intel Xeon).", "HSE06 single point (12 atoms, 54 k-points, spin-polarised): 18 s on 32 vCPUs (AMD EPYC).", "Together these used 24 vCPU-minutes."]}}